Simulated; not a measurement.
{"formula": "ZnIn2Se3Te", "space_group": "I-4", "property": "random alloy", "of": {"alloy": "ZnIn2(Se1-xTex)4", "x": 0.25}, "method": {"name": "r²SCAN+rVV10 on a special quasirandom cell of 84 atoms, at 0 K and without the entropy of mixing; the gap is HSE06's without spin–orbit coupling, self-consistent on one k-point, plus what a dense mesh adds in the end members, and with degenerate band edges averaged", "program": "The DFT code, and icet 4.0 for the arrangement", "known_error": "In our tests on 150 semiconductors to which it gave 1 to 4 eV, HSE06 missed the measured gap by 0.3 eV on average, and was up to about 1 eV too narrow in ionic ones; in 15 alloys, mostly of tetrahedral semiconductors, its bowing was 0.2 eV off on average."}, "notes": ["The distances are means over each shared site's 3 nearest atoms.", "The formation energy is relative to hcp Zn, fcc In, trigonal Te and trigonal Se."], "values": {"band_gap_eV": 1.64, "band_gap_with_spin_orbit_eV": 1.49, "gap_type": "direct", "valence_top_at": "Γ", "conduction_bottom_at": "Γ", "bowing_at_this_x_eV": 1.34, "bowing_with_spin_orbit_eV": 1.28, "end_members_gaps_in_this_structure_eV": {"ZnIn2Se4": 1.94, "ZnIn2Te4": 1.73}, "mixing_energy_meV_per_atom": 11.4, "interaction_parameter_eV_per_shared_site": 0.106, "formation_energy_eV_per_atom": -0.66, "density_g_per_cm3": 5.5, "volume_Å3_per_atom": 28.47, "volume_above_vegards_law_percent": 0.4, "mean_nearest_neighbour_distances_Å": {"Zn–Se": 2.47, "Zn–Te": 2.63, "In–Se": 2.61, "In–Te": 2.78}}, "structure": {"cell": {"a": 5.822, "c": 11.758}, "sites": [["Zn", "2a", 0, 0, 0], ["In", "2b", 0, 0, 0.5], ["In", "2c", 0, 0.5, 0.25], [{"Se": 0.75, "Te": 0.25}, "8g", 0.2157, 0.263, 0.8687]], "relaxed_in": "r²SCAN+rVV10", "starting_structure": "one between the relaxed ZnIn2Se4 and ZnIn2Te4, both begun in the structure of ZnIn2Se4, which is a measured one from the Crystallography Open Database"}, "ground_state": {"method": "r²SCAN+rVV10", "program": "dft", "energy_above_hull_meV_per_atom": 11}, "notes_on_the_results": {"notes": ["The gap with spin–orbit coupling is HSE06's, less the 0.15 eV that the coupling takes from r²SCAN+rVV10's gap in this cell.", "The structure is the supercell's average, in ZnIn2Se4's symmetry, and the atoms lie up to 0.21 Å from its sites. A learned potential took the relaxation's first steps, and DFT finished it."]}, "run_times": {"this_property": ["r²SCAN+rVV10 single point, 2 runs (7 atoms): 13 s (4×4×4 k-mesh, spin-polarised) and 13 s (200 k-points) on 4 vCPUs (AMD EPYC).", "r²SCAN+rVV10 relaxation (7 atoms, 4×4×4 k-mesh, 5 steps): 15 s on 4 vCPUs (AMD EPYC).", "r²SCAN+rVV10 single point with band energies, 2 runs (7 atoms, 4×4×4 k-mesh): 7 s (bands at 3 k-points) and 15 s (bands at 62 k-points) on 4 vCPUs (AMD EPYC).", "The learned potential PET-MAD, first guess at the structure, which DFT may not use (7 atoms): 12 s on 4 vCPUs (AMD EPYC).", "r²SCAN+rVV10 single point, 4 runs (7 atoms): from 14 s (36 k-points, spin-polarised) to 17 s (96 k-points) on 4 vCPUs (AMD EPYC), summing to 61 s.", "r²SCAN+rVV10 relaxation (7 atoms, 36 k-points, 5 steps): 12 s on 4 vCPUs (AMD EPYC).", "r²SCAN+rVV10 relaxation (84 atoms, 2×2×2 k-mesh, 4 steps): 2.2 min on 16 vCPUs (AMD EPYC).", "r²SCAN+rVV10 single point with band energies, 4 runs (7 atoms): from 6 s (12 k-points, bands at 3 k-points) to 20 s (36 k-points, bands at 62 k-points) on 4 vCPUs (AMD EPYC), summing to 46 s.", "r²SCAN+rVV10 single point with band energies (84 atoms, 1 k-point, bands at 1 k-point): 22 s on 16 vCPUs (AMD EPYC).", "The learned potential PET-MAD, relaxations of the shaken end members, with the choice of their supercell (84 atoms): 41 s on 4 vCPUs (AMD EPYC).", "HSE06 single point with band energies, 4 runs (7 atoms, bands at 3 k-points): from 18 s (12 k-points) to 20 s (75 k-points) on 16 vCPUs (AMD EPYC), summing to 75 s.", "icet and the learned potential PET-MAD, search for a special quasirandom structure, and its relaxation to start DFT from (84 atoms): 55 s on 4 vCPUs (AMD EPYC).", "r²SCAN+rVV10+SOC single point with band energies, 2 runs (7 atoms, 12 k-points, bands at 3 k-points): 18 to 23 s each on 4 vCPUs (AMD EPYC).", "r²SCAN+rVV10+SOC single point with band energies (84 atoms, 1 k-point, bands at 1 k-point): 1.8 min on 16 vCPUs (AMD EPYC).", "HSE06 single point with unfolded bands (84 atoms, 1 k-point, bands at 1 k-point): 16 min on 32 vCPUs (AMD EPYC).", "Together these used 11 vCPU-hours.", "Its runs, timed or not, include those on its pure end members."]}}